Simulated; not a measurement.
{"formula": "LaPd7P2", "space_group": "I4/mmm", "property": "optical response and colour of a metal", "method": {"name": "r²SCAN", "program": "dft", "known_error": "In our tests on 21 metals, its reflectance near 633 nm missed the measured one by 4 percentage points in the median, but by 19 to 28 in copper, TiN and AuAl₂, and in an earlier test by 38 in VN."}, "notes": ["The spectrum is that of independent particles, without local fields or spin–orbit coupling. The free electrons' damping isn't calculated, but taken as 0.1 eV. The transitions between bands are smeared by 0.1 eV, and their lifetimes, which would smooth peaks and dips, are left out.", "A reflectance is a flat surface's at normal incidence, and the colour is that of its mirror reflection in daylight. They and ε are means over polarisations. The film is free-standing and has that mean ε, and the sunlight is AM1.5G. The sphere is far smaller than the wavelength, and a value for a range is a mean over photon energy.", "r²SCAN misplaces the f levels of La, so the transitions from or to them are unreliable.", "The lowest plasmon is taken as the first energy at which ε₁ rises through zero with an ε₂ under 2, or under 5 if that zero is sharp. The strongest peak of energy loss can lie far higher. Over 8 eV ε₁ often grazes zero, so the plasmon can be many eV wide, and another zero could have counted. Its energy hasn't been tested against measurement."], "structure": {"cell": {"a": 4.073, "c": 20.073}, "sites": [["La", "2a", 0, 0, 0], ["Pd", "2b", 0, 0, 0.5], ["Pd", "4d", 0, 0.5, 0.25], ["Pd", "8g", 0, 0.5, 0.1119], ["P", "4e", 0, 0, 0.3226]], "relaxed_in": "r²SCAN", "starting_structure": "a guess, made by putting other elements into a known structure and scaling its cell"}, "values": {"unscreened_plasma_energy_of_free_electrons_eV": 3.84, "least_unscreened_plasma_energy_over_polarisations_eV": 3.02, "polarisation_of_plasmon_and_onset": "across c", "lowest_plasmon_eV": 19.89, "interband_onset_eV": null, "reflectance_percent": {"450 nm": 47, "550 nm": 47, "633 nm": 46, "650 nm": 46}, "permittivity_at_633_nm": {"ε1": 6.9, "ε2": 17}, "interband_ε2": {"0.5 eV": 37, "0.75 eV": 29, "1 eV": 23, "1.25 eV": 14, "1.5 eV": 14, "2 eV": 17, "3 eV": 13, "5 eV": 9.6}, "colour_CIELAB": {"L*": 74, "a*": 0, "b*": 1, "C*": 1}, "sunlight_absorbed_by_an_opaque_piece_percent": 49, "daylight_through_a_10_nm_film_percent": 26, "width_of_hyperbolic_range_eV": 0.0, "absorption_of_a_small_sphere_in_water_um2_per_um3": {"400 to 700 nm": 14, "700 to 1350 nm": 7.4}, "mean_interband_ε2_from_800_to_2500_nm": 23}, "ground_state": {"method": "r²SCAN", "program": "dft", "energy_above_hull_meV_per_atom": 123, "magnetic_order": "none"}, "notes_on_the_results": {"notes": ["The free electrons' plasma energy is 3.84 eV (4.2 across c and 3.0 along c). The plasmon is given for light polarised across c, where the crystal conducts best. That polarisation's ε₁ first rises through zero at 1.41 eV, but with an ε₂ of 13 that is too damped to count as a plasmon. The lowest zero that is sharp, or has little loss, is the plasmon at 19.89 eV.", "Up to 8 eV, the mean ε₂ of the transitions between bands has a local peak of 18 at 2.1 eV. For light polarised across c, the ε₂ of the transitions between bands is already over 1 at 0.3 eV, the lowest energy that is looked at, so no onset is given. A clear window, in which it stays under 1 just above the plasmon, is looked for only where the plasmon lies under 5 eV.", "At 633 nm, depending on the polarisation, it reflects 45% across c and 49% along c, a contrast of 4 points.", "The absorption of a small sphere of it in water has no strong, clear peak between 0.5 and 5 eV, but rises to 49 μm² per μm³ by 5 eV. The sphere's plasmon needs ε₁ near −3.5 and a small ε₂.", "From 1.15 eV to 1.41 eV, ε₁ is negative for one polarisation and positive for another, and that is the widest of several such stretches. But to count as hyperbolic it has to be larger in size than ε₂ in both, and no such range is 0.05 eV wide. Within that stretch it comes nearest at 1.25 eV, where ε is −3.8 + 16i across c and 3.4 + 14i along c."]}, "run_times": {"this_property": ["r²SCAN single point with independent-particle optics (10 atoms, 512 k-points, 172 bands, k·p interpolation between the k-points): 2.9 min on 4 vCPUs (AMD EPYC)."]}}